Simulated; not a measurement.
{"formula": "PdP4", "space_group": "P2_1/c", "property": "plasma frequency and Fermi velocity", "method": {"name": "r²SCAN", "program": "The DFT code and BoltzTraP2 26.3.1", "known_error": "In our tests on 28 metals, its plasma frequencies missed the measured ones by 13% in the median and were mostly too high, most of all in the magnets Fe and FeSn, at 1.7 and 2.6 times the measured."}, "notes": ["BoltzTraP2 interpolated the bands from 330 irreducible k-points. The sums over the Fermi surface are at 300 K, without spin–orbit coupling. The plasma frequency is Drude's, unscreened. All electrons are taken to have one mean free path λ, which isn't calculated. Correlations that make electrons heavier are left out."], "structure": {"cell": {"a": 4.994, "b": 4.921, "c": 7.009, "beta": 99.54}, "sites": [["Pd", "2a", 0, 0, 0], ["P", "4e", 0.2297, 0.1938, 0.7505], ["P", "4e", 0.3901, 0.6367, 0.0864]], "relaxed_in": "r²SCAN", "starting_structure": "a calculated one, made by putting other elements into a structure from the Materials Project or the Crystallography Open Database and relaxing it with the learned potential PET-OMat"}, "values": {"plasma_frequency_eV": 3.68, "rms_fermi_velocity_1e5_m_per_s": 4.27, "resistivity_times_mean_free_path_1e-16_ohm_m2": 16.8, "lowest_plasma_frequency_eV": 2.9, "highest_plasma_frequency_eV": 4.16, "resistivity_times_mean_free_path_along_best_axis_1e-16_ohm_m2": 14.0, "resistivity_times_mean_free_path_along_worst_axis_1e-16_ohm_m2": 22.3}, "ground_state": {"method": "r²SCAN", "program": "dft", "energy_above_hull_meV_per_atom": 58, "magnetic_order": "none"}, "notes_on_the_results": {"notes": ["The plasma frequency is 4.16 eV along b, 3.87 at 4° from the normal to the bc plane and 2.90 at 4° from c, with a root mean square of 3.68. On their own k-mesh, these sums have 0.48 states per eV and atom at the Fermi level.", "The resistivity times λ is 14.0 × 10⁻¹⁶ Ω m² along b, 16.2 at 5° from the normal to the bc plane and 22.3 at 5° from c, with a harmonic mean of 16.8."]}, "run_times": {"this_property": ["r²SCAN single point with band energies, 3 runs (10 atoms, 280 k-points): from 7 s (bands at 320 k-points) to 9 s (bands at 330 k-points) on 16 vCPUs (AMD EPYC), summing to 24 s.", "BoltzTraP2, band interpolation and Boltzmann transport, 2 runs (10 atoms, 4 bands): 4 s (124 irreducible k-points) and 4 s (330 irreducible k-points) on 4 vCPUs (AMD EPYC).", "Together these used 6.9 vCPU-minutes."]}}